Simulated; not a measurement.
{"formula": "AsS2", "space_group": "P2_1", "property": "a calculation that gave no result", "of": {"calculation": "the electrons' response", "settings": {"functional": "hse06"}}, "method": {"name": "the electrons' response in HSE06, for the crystal as relaxed in r²SCAN+rVV10", "program": "our DFT code"}, "notes": ["The remaining notes are on the crystal's structure and ground state.", "The gap in r²SCAN+rVV10 is typically 20 to 30% too narrow, by our tests."], "caution": "The crystal's structure or ground state is in some doubt; see the notes after the results.", "structure": {"cell": {"a": 7.154, "b": 10.007, "c": 7.923, "beta": 106.17}, "sites": [["As", "2a", 0.0354, 0, 0.3759], ["As", "2a", 0.1107, 0.5092, 0.1562], ["As", "2a", 0.2676, 0.2839, 0.9375], ["As", "2a", 0.4055, 0.2906, 0.4684], ["S", "2a", 0.051, 0.2848, 0.6595], ["S", "2a", 0.0532, 0.2877, 0.1117], ["S", "2a", 0.237, 0.9742, 0.6591], ["S", "2a", 0.2692, 0.0007, 0.2194], ["S", "2a", 0.3186, 0.5055, 0.9783], ["S", "2a", 0.3191, 0.5065, 0.4359], ["S", "2a", 0.3616, 0.7884, 0.6858], ["S", "2a", 0.3956, 0.8155, 0.2457]], "relaxed_in": "r²SCAN+rVV10", "starting_structure": "a calculated one from the Materials Project"}, "ground_state": {"method": "r²SCAN+rVV10", "program": "our DFT code", "energy_above_hull_meV_per_atom": 19, "magnetic_order": "none"}, "notes_on_the_results": {"notes": ["It was stopped before it finished.", "The remaining notes are on the crystal's structure and ground state.", "Only estimates put some other structures of this formula higher, so one may still be lower. They rest partly on a stored DFT result in ABINIT's r²SCAN, shifted by a fit to the scale of our DFT code's r²SCAN+rVV10, and partly on a structure that a learned potential relaxed, and DFT didn't."]}, "run_times": {"this_calculation": ["Our DFT code, HSE06 single point (24 atoms, 20 k-points): 5.3 min on 16 vCPUs (Intel Xeon).", "Our DFT code, HSE06 DFPT permittivity and Born charges with their ground state, unfinished (24 atoms, 20 k-points): 5.0 h on 16 vCPUs (Intel Xeon).", "Together these used 81 vCPU-hours."]}}